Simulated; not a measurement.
{"formula": "Mg4P6N12Te", "space_group": "I-43m", "property": "large polarons", "method": {"name": "r²SCAN, by Fröhlich's model and Feynman's solution of it, from the band masses, the Born charges and the vibrations at Γ", "program": "dft", "known_error": "In our tests on six simple semiconductors and halides, the electrons' coupling lay within 20% of the value that follows from measurements in five (listed by Devreese, arXiv:cond-mat/0004497) and was half of it in CuCl (whose measured phonon we took from memory), and holes, edges of d or f bands and compounds of Pb, Bi or Po weren't tested."}, "notes": ["Spin–orbit coupling is left out. Where an edge is made of the levels of Te, other than s levels, it can change that carrier's mass severalfold, and the other values change with the mass.", "Masses are in electron masses, at the polar phonons' energy from each band edge, and α is the Fröhlich coupling. The model leaves out short-range forces, which can trap a carrier whatever its α.", "Here k is in the reciprocal vectors of the cell that is given.", "The remaining notes are on the crystal's structure and ground state.", "The gap in r²SCAN is typically 20 to 30% too narrow, by our tests.", "With spin–orbit coupling a gap in r²SCAN is usually too narrow, so it needn't be nearer the real one than the gap without."], "values": {"electron_frohlich_coupling": 1.09, "electron_polaron_binding_meV": 101, "electron_polaron_mass_m_e": 0.55, "hole_frohlich_coupling": 2.33, "hole_polaron_binding_meV": 218, "hole_polaron_mass_m_e": 4.3, "mean_longitudinal_polar_phonon_meV": 91}, "structure": {"cell": {"a": 8.411}, "sites": [["Mg", "8c", 0.1874, 0.1874, 0.1874], ["P", "12d", 0.25, 0.5, 0], ["N", "24g", 0.1451, 0.1451, 0.4256], ["Te", "2a", 0, 0, 0]], "relaxed_in": "r²SCAN", "starting_structure": "a guess, made by putting other elements into another crystal's structure, and relaxing or resizing it with learned potentials"}, "ground_state": {"method": "r²SCAN", "program": "dft", "energy_above_hull_meV_per_atom": 0, "magnetic_order": "none"}, "notes_on_the_results": {"notes": ["ε∞ is 3.88 and ε₀ is 7.77, and 1/ε∞ − 1/ε₀, as a mean over directions, is 0.129. The longitudinal polar modes that screen most lie between 35 and 145 meV. One mean stands for them only roughly.", "Electrons, at Γ: the conductivity mass is 0.45, and α uses ⟨√m⟩² = 0.44. Summed over the polar modes, α is 1.09, and with a mean phonon of 91 meV the length √(ħ/2mω) is 9.8 Å. The polaron is bound by 101 meV, and its mass is 0.55. Another valley at H, 0.10 eV further from the gap, is left out.", "Holes, at Γ: the conductivity mass is 2.7, and α uses ⟨√m⟩² = 2.0, over 3 bands. Summed over the polar modes, α is 2.33, and with a mean phonon of 91 meV the length √(ħ/2mω) is 4.6 Å. The polaron is bound by 218 meV, and its mass is 4.3. The bands' mixing, which is left out, would make the polaron heavier. By direction and band, the masses run from about 0.79 to 4.2 or more, so one mass stands for them only roughly. So heavy a carrier, with so short a length, may really be a small polaron, which this model doesn't describe. The band is no ellipsoid, and by a rough estimate its warping could change the polaron's mass by a tenth to a fifth. Another valley at a point near k = (0.5, 0.5, 0.46), 0.15 eV further from the gap, is left out.", "Each band within 0.12 eV of an edge is calculated out to 0.4 Å⁻¹ from it, and interpolated smoothly between the calculated directions. The conductivity mass is from the carriers' mean squared speed in those bands, by Boltzmann's weights. Their kT is set to two fifths of the phonons' energy, so that a parabolic band's current would be carried at that energy.", "For the coupling and the range of masses, a band is taken as a parabola in each direction, which understates α and the polaron's mass where it flattens further out. Where it doesn't reach the phonons' energy, the parabola is fitted where it comes nearest to that, and is rough. In the coupling, a split-off band counts by its Boltzmann factor at 300 K, or is left out if it's over 0.04 eV away and flat in some direction. A polaron's mass is the conductivity mass times the factor that Feynman's whole solution gives for the ellipsoid that best fits its band."]}, "run_times": {"this_property": ["r²SCAN DFPT Γ-point phonons, permittivity and Born charges with their ground state (23 atoms, 32 k-points, further k-points of its own for the field's response): 31 s on 16 vCPUs (AMD EPYC).", "r²SCAN single point with band energies (23 atoms, 32 k-points, bands at 49 k-points): 17 s on 16 vCPUs (AMD EPYC).", "r²SCAN single point with band energies, 6 runs (23 atoms, 32 k-points): from 8 s (bands at 2 k-points) to 20 s (bands at 19 k-points) on 4 vCPUs (AMD EPYC), summing to 66 s.", "Together these used 17 vCPU-minutes."]}}